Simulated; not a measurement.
{"formula": "Ti2Ru3As2", "space_group": "R3m", "property": "point defect", "of": {"defect": "Te on As's site", "site": ["As", "3a", 0, 0, 0.7403]}, "method": {"name": "HSE06 supercell at one k-point, with the atoms held where r²SCAN left them after a search in PBEsol, and corrected for its size", "program": "VASP 6.6.1, with our DFT code for the band gap and the permittivities, and pydefect 0.10.1 for the correction"}, "notes": ["Charges from +1 to −1 were calculated, in a supercell of 77 atoms whose images lie 11.1 Å apart. There, at one mean-value k-point, away from Γ, VASP relaxed eleven defect structures with PBEsol, and then, with r²SCAN, the best at each charge that the defect held. A relaxation stops, often at its first step in the second functional, once it is predicted to gain under 4 meV more in the first or 8 meV in the second, and that gain is counted. One that runs out of steps may have up to 50 meV left. The size correction (after Kumagai and Oba) uses a static permittivity of 49 to 54 by axis. Of two sites it is on the one that is lowest at a charge of +1, by 0.48 eV in PBEsol. Its other charges were started only there, and on another site its levels may differ.", "Only the nearest neighbours are listed, so longer bonds may be left out.", "A shallow level's depth isn't the hybrid's own, since the model takes its mass and permittivity from the study in r²SCAN."], "caution": "Some of these results are doubtful; see the notes after them.", "values": {"host_band_gap_eV": 0.89, "stable_charges": [1, 0], "further_charges_may_be_stable": true, "transition_levels": [{"charges": "+1/0", "above_valence_band_eV": 0.89, "below_conduction_band_eV": 0.0, "kind": "shallow donor"}]}, "structure": {"cell": {"a": 4.211, "c": 20.565}, "sites": [["Ti", "3a", 0, 0, 0], ["Ti", "3a", 0, 0, 0.4889], ["Ru", "3a", 0, 0, 0.1227], ["Ru", "3a", 0, 0, 0.6173], ["Ru", "3a", 0, 0, 0.8719], ["As", "3a", 0, 0, 0.2523], ["As", "3a", 0, 0, 0.7403]], "relaxed_in": "r²SCAN", "starting_structure": "a calculated one from the Open Quantum Materials Database"}, "ground_state": {"method": "r²SCAN", "program": "our DFT code", "energy_above_hull_meV_per_atom": 29, "magnetic_order": "none"}, "notes_on_the_results": {"notes": ["VASP then ran HSE06 on two of the defect's structures and on the perfect cell, with the atoms held. Those are the states that were stable in r²SCAN or might become so, and the hybrid hasn't tested any other charge. The valence-band top is the perfect cell's highest level, moved by r²SCAN's step from its k-point to the true top, and the gap of 0.9 eV is HSE06's by our DFT code.", "As the Fermi level rises through the gap, the defect's charge goes from +1 to 0. (+1/0) is shallow: no deeper state of its electron was found, and a hydrogen-like model with a calculated band mass of 0.66 free-electron masses binds it by under 0.01 eV. No negative state was found to be stable in the gap.", "Counting from the valence-band top, the study from r²SCAN's energies, in the same gap, has (+1/0) shallow, under 0.01 eV from the conduction-band bottom by a hydrogen-like model.", "At a charge of +1, it has 5 Ru at 2.57 to 2.78 Å and 6 Ti at 2.92 to 3.02 Å, where As had 5 Ru at 2.53 to 2.71 Å and 6 Ti at 2.86 to 2.96 Å.", "In HSE06 some of the charge is in a band at a charge of 0, so that state is left out.", "This method can miss carriers that trap themselves on low-spin Co in its oxides, so it may miss one on Ru here, and a shallow level may in truth be deep. At a charge of −1 the extra electrons spread widely from each of the search's usual starting structures that settled in PBEsol, whose conduction band lies too low. So four distorted starting structures were relaxed again at a k-point where that band lies 0.10 eV higher. None gave a settled structure with those electrons localised in the gap. A DX centre isn't ruled out.", "These further numbers aren't settled. A state at a charge of 0 isn't counted, since some of the charge is in a band. If it is counted, then by HSE06's own states, at +1 and 0, (+1/0) lies 0.19 eV inside the conduction band. The energy of so spread an electron depends on the cell. At its one k-point, the perfect crystal's lowest empty level lies 0.34 eV above the conduction-band bottom, and the electron gains up to 0.11 eV by exchange with itself.", "The remaining notes are on the crystal's structure and ground state.", "At its size, the gap in r²SCAN is typically 20 to 40% too narrow, by our tests, and can be under half the real one."], "on_the_method": {"known_error": "Twenty donors' levels were 0.13 eV from measured ones on average, but the eight deeper than 0.1 eV were 0.3 off and the worst 1.2."}}, "run_times": {"this_property": ["Our DFT code, r²SCAN single point (7 atoms, 108 k-points): 7 s on 4 vCPUs (Intel Xeon).", "Our DFT code, HSE06 single point with band energies (7 atoms, 196 k-points, bands at 2 k-points): 60 s on 16 vCPUs (Intel Xeon).", "Our DFT code, r²SCAN single point with band energies (7 atoms, 196 k-points, bands at 4 k-points): 10 s on 4 vCPUs (Intel Xeon).", "Our DFT code, r²SCAN DFPT Γ-point phonons, permittivity and Born charges with their ground state (7 atoms, 392 k-points, further k-points of its own for the field's response): 32 s on 16 vCPUs (AMD EPYC).", "pydefect, finite-size charge corrections, 11 runs: 1 to 4 s each on 4 vCPUs (AMD EPYC), summing to 26 s.", "Its runs, timed or not, include those on the perfect crystal, and the semilocal search for the defect's structures."]}}